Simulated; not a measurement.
{"property": "adsorption energy", "adsorbate": "Zr(NMe2)4", "adsorbate_name": "tetrakis(dimethylamido)zirconium", "adsorbate_formula": "C8H24N4Zr", "surface": "α-cristobalite SiO₂(101) with 4.9 single silanols per nm²", "series": ["Adsorption of compounds of Zr on α-cristobalite SiO₂(101) with 4.9 single silanols per nm², changing the ligands", "Adsorption of the compounds M(NMe2)4 on α-cristobalite SiO₂(101) with 4.9 single silanols per nm², changing the central atom M", "Adsorption of Zr(NMe2)4 on hydroxylated crystalline oxides, changing the oxide", "Adsorption of Zr(NMe2)4 on hydroxylated SiO₂, changing its form and face", "Adsorption of Zr(NMe2)4 on the metals, nitrides and oxides that meet in selective deposition, changing the surface", "Adsorption of Zr(NMe2)4 on α-cristobalite SiO₂(101), changing how the surface is ended"], "definition": "The energy of the slab with one adsorbate, less those of the relaxed clean slab and the free adsorbate, so that a negative one means binding. It has no zero-point, thermal or spin–orbit term.", "method": "Plane-wave PAW DFT, with a dipole correction and Gaussian smearing of 0.01 eV, extrapolated to none. r²SCAN+rVV10 relaxed the slabs at a cutoff of 570 eV with the Γ point. rev-vdW-DF2, RPBE-D3, HSE06-D3 and ωB97M-V are self-consistent single points on those structures, at 510 eV (570 for ωB97M-V). D3 is the dftd3 library's, with zero damping for RPBE and Becke–Johnson damping for HSE06. The free adsorbate is in a box, at Γ, relaxed from a conformer that the learned potential OrbMol chose. The DFT code's cutoffs are the middle of a smooth edge, and its single points have its search for lower electronic states. The slab's runs have no spin, and that with the adsorbate was tested for a magnetic state.", "slab": "The slab was cut from the bulk crystal, with two sheets of tetrahedra. Its lowest layers are held at the bulk's places, and their cut bonds are capped with H. Its top was annealed with the learned potential PET-MAD-S 1.6, and r²SCAN+rVV10 then chose among several forms. Its cell has 64 O, 32 Si and 16 H, and one adsorbate on one side, which is 0.61 per nm².", "search": "The learned potential PET-MAD with D3 and another learned potential proposed poses from 240 starts and 48 further moves. DFT took a few steps in 12 trials, and went on to relax 5. The search was for the whole molecule, and didn't look for its reactions, whose products may lie much lower. Starts were put in contact, so a barrier may lie between the gas and a structure here.", "known_errors": "Against 14 measured energies of small molecules on hydroxylated silica, r²SCAN+rVV10 failed our check. It missed them by 0.51 eV on average (95% of their mean), mostly binding too strongly, and changes between like cases by 0.30 eV (326%). The other methods' errors in the energies were 83% in rev-vdW-DF2, 78% in RPBE-D3, 101% in HSE06-D3 and 93% in ωB97M-V. All but one of those cases set a powder against the best site of a small patch of glass, which has deep hollows and strained Si. They leave out additions across a Si–O bond, by a rule made after the first results. On quartz, the one crystal, r²SCAN+rVV10's error was 5%. None of those adsorbates had Zr. In 76 adsorptions of molecules on silicon and, less often, its oxide and nitride, mostly weak ones, the mean differences from our values corrected to CCSD(T) were 8% (0.05 eV) for r²SCAN+rVV10, 10% for rev-vdW-DF2, 12% for ωB97M-V, 15% for RPBE-D3 and 17% for HSE06-D3. In 70 random cases, two searches that were at least as thorough as this one differed by over 0.05 eV in five (by up to 1.2 eV, or about 50%), and in a sixth only one of them found a minimum with the molecule whole. So a lower structure is missed in a few per cent or more. In 25 cases, 1.3 to 2 times the area moved the energy by 0.02 eV on average (1%), and 0.19 at most. In 27 cases on nine crystalline faces, a slab half as thick again moved it by 0.01 eV on average (1%) and 0.08 at most, but on rutile TiO₂(110) the thickness moved it by up to 0.3 eV (12%).", "adsorption_energy_eV": {"r²SCAN+rVV10": -1.22, "rev-vdW-DF2": -1.09, "RPBE-D3": -1.16, "HSE06-D3": -1.22, "ωB97M-V": -1.12}, "agreement": "The 5 functionals agree on the sign. They span 0.13 eV, or 11% of r²SCAN+rVV10's value.", "lower_product_from_another_start": {"about": "So in r²SCAN+rVV10 the whole adsorbate is at best metastable. The barrier to this wasn't calculated and may be high, and other products may lie lower.", "binding": "It has become C8H26N4Zr (with H2 from the slab, bonded to the surface's O). Within the slab 2 O–H bonds opened.", "energy_from_the_same_zero_eV": {"r²SCAN+rVV10": -2.85, "rev-vdW-DF2": -2.57, "RPBE-D3": -2.58, "HSE06-D3": -2.75, "ωB97M-V": -3.0}}, "log10_of_the_desorption_rate_per_s": {"about": "Only an estimate, which takes the binding energy for the barrier. Its prefactor of 1e16 per second is assumed, and could be off by two or three powers of ten. Each 0.1 eV of error in the energy is about another, and r²SCAN+rVV10 mostly binds too strongly, so the true rate is probably higher, and may lie outside the range. A reaction may come first.", "150 °C": {"r²SCAN+rVV10": 1, "range_over_the_functionals": [1, 3]}, "300 °C": {"r²SCAN+rVV10": 5, "range_over_the_functionals": [5, 6]}}, "in_r²SCAN+rVV10": {"geometry": {"about": "A bond here is a distance within 0.4 Å of the sum of two covalent radii, or 0.3 Å with H, and a partial one within about 0.7 Å.", "binding": "Its Zr is near enough to the surface's H for a long or partial bond. It accepts 2 hydrogen bonds.", "bonds_to_the_surface": {"adsorbate Zr (which had bonds to 4 N) to surface H (which had bonds to 1 O)": {"ang": [2.71], "bond_index_ICOBI": [0.01]}}, "hydrogen_bonds_ang": [{"surface O–H···N": 1.69}, {"surface O–H···N": 1.71}], "height_of_its_lowest_C_over_the_outermost_O_ang": 1.46, "its_most_changed_bonds_free_and_adsorbed_ang": {"Zr–N": [[2.058, 2.116], [2.059, 2.017], [2.058, 2.091], [2.058, 2.05]], "C–N": [[1.443, 1.461], [1.448, 1.461], [1.448, 1.457], [1.443, 1.452]]}, "largest_move_in_the_slab_but_for_H_ang": {"O": 0.34}, "shortest_distance_to_its_periodic_images_ang": 5.6}, "parts_of_the_energy_eV": {"straining_the_slab": 0.33, "straining_the_adsorbate": 0.2, "between_its_periodic_images_without_the_slab": -0.01, "joining_the_two_in_those_shapes": -1.74}, "rVV10's_term_within_the_whole_eV": -0.51, "bader_charges_e": {"net_on_the_adsorbate's_atoms": 0.18, "at_its_closest_bonds_before_and_after": {"adsorbate Zr (which had bonds to 4 N)": [2.36, 2.35], "surface H (which had bonds to 1 O)": [0.62, 0.61]}}, "dipole_of_the_free_adsorbate_debye": 0.03, "shift_of_the_vacuum_level_on_adsorption_eV": -0.91, "structure": {"about": "In Å, from the slab's nearest atom, with z along the outward normal.", "cell_ang": [[12.857, 0.0, 0.0], [-2.052, 12.692, 0.0], [0.0, 0.0, 32.0]], "adsorbate": ["Zr -1.16 -1.27 2.09", "C -3.33 -3.04 0.62", "N -3.00 -1.72 1.15", "C -4.19 -1.10 1.72", "H -3.71 -3.71 1.41", "H -4.10 -2.99 -0.15", "H -2.44 -3.51 0.17", "H -4.97 -0.95 0.96", "H -3.96 -0.11 2.13", "H -4.62 -1.70 2.53", "C 1.63 -2.75 1.59", "N 0.21 -2.74 1.89", "C -0.31 -4.06 2.19", "H 1.86 -3.46 0.79", "H 1.97 -1.76 1.26", "H 2.22 -3.03 2.48", "H -1.37 -4.00 2.47", "H 0.22 -4.52 3.03", "H -0.23 -4.72 1.32", "C -1.30 1.74 1.09", "N -0.48 0.62 1.50", "C 0.79 1.03 2.09", "H -1.44 2.46 1.91", "H -2.28 1.40 0.76", "H -0.85 2.29 0.25", "H 1.32 0.16 2.50", "H 1.45 1.49 1.34", "H 0.64 1.75 2.90", "C -2.23 0.07 4.58", "N -1.56 -1.12 4.09", "C -1.22 -2.02 5.17", "H -2.43 0.77 3.76", "H -3.19 -0.17 5.06", "H -1.61 0.60 5.31", "H -0.70 -2.91 4.79", "H -0.55 -1.54 5.90", "H -2.11 -2.36 5.71"], "nearest_atoms_of_the_slab": ["H 0.00 0.00 0.00", "H -3.06 -0.90 -0.35", "H -3.51 1.79 -0.91", "H 0.26 -2.78 -1.00", "O 0.29 -3.74 -1.12", "O -3.72 2.74 -0.89", "H 3.82 -4.41 -0.75", "O 4.05 -3.48 -0.76", "O 0.27 -0.45 -0.86", "O -3.28 -0.41 -1.21", "O -3.77 -4.96 -2.16", "O -2.62 -2.61 -2.65", "O -0.92 1.23 -2.59", "Si -3.43 -1.20 -2.62", "O -4.96 -1.61 -2.96", "Si -2.75 -4.15 -3.13", "Si 0.43 0.39 -2.23", "O -2.09 4.54 -2.15", "O 1.66 1.44 -2.16", "O -1.28 -4.80 -3.02", "Si -5.04 -5.96 -2.25", "Si -3.36 3.53 -2.27", "O 2.80 -1.94 -2.57", "Si 4.15 -2.77 -2.21", "Si 0.22 -4.37 -2.62"]}}, "orbital_levels_from_the_vacuum_eV": {"about": "A thin slab's edges differ from a thick crystal's, and may be those of either face. An empty level within 1.2 eV of the vacuum is left out.", "r²SCAN+rVV10": {"clean_slab_over_the_whole_zone": {"highest_filled": -8.31, "lowest_empty": -1.59}, "free_adsorbate": {"highest_filled": -4.71}, "with_the_adsorbate_on_the_mesh": {"highest_filled": -5.0, "shares_of_those_on_the_adsorbate": [0.96]}}, "HSE06": {"clean_slab_over_the_whole_zone": {"highest_filled": -9.17, "lowest_empty": -1.4}, "free_adsorbate": {"highest_filled": -5.35}, "with_the_adsorbate_on_the_mesh": {"highest_filled": -5.62, "shares_of_those_on_the_adsorbate": [0.96]}}}, "runs_below": "They are those on the slab with its adsorbate, and any that ran out of memory. The references' had like inputs, and are left out with their warnings. The first steps were stopped after six on purpose, which the DFT code can call a failure.", "run_times": ["run in the DFT code that needed more memory, 3 runs: 66 to 169 s each on 8 vCPUs (AMD EPYC).", "relaxations with a learned potential, and not DFT (149 atoms): 46 s on one shared H100.", "search for poses with the learned potential PET-MAD-S 1.6.0 and D3 (149 atoms): 2,480 s on 16 vCPUs (AMD EPYC).", "r²SCAN+rVV10 first steps from several poses in the DFT code, 4 runs (149 atoms): 240 to 473 s each on 8 vCPUs (AMD EPYC).", "r²SCAN+rVV10 relaxation, 5 runs (149 atoms): 314 to 581 s each on 8 vCPUs (AMD EPYC).", "r²SCAN+rVV10 single point, 2 runs (149 atoms): 120 to 247 s each on 16 vCPUs (AMD EPYC).", "rev-vdW-DF2 and RPBE single points, 2 runs (149 atoms): 53 to 70 s each on 8 vCPUs (AMD EPYC).", "HSE06 single point, 2 runs (149 atoms): 14 to 24 s each on one H200.", "ωB97M-V single point, 2 runs (149 atoms): 26 to 34 s each on one H200."]}